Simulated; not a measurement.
{"material": "amorphous Hf₅₁Zr₄₉ oxynitride with 5% N", "family": "amorphous high-κ oxides", "design": {"base": "Hf", "second": "Zr", "second_percent": 49, "third": null, "third_percent": 0, "fourth": null, "fourth_percent": 0, "nitrogen": 5}, "nominal_atomic_percent": {"Hf": 17.28, "N": 3.31, "O": 62.81, "Zr": 16.6}, "method": "One cell of this glass, which learned potentials quenched from the melt and DFT then relaxed. One cell's values scatter about the glass's. Springs kept the hot anions from pairing. So fast a quench leaves more disorder than a real glass has, and the composition may really crystallise or unmix. VASP then calculated the cells in r²SCAN+rVV10 at one k-point, without spin. A cell counts as relaxed if no force is over 0.15 eV/Å. A learned potential proposes how the ions follow a strain or a field, and directions in which it slides are pinned. That can leave one cell's modulus a fifth too high. The moduli are Voigt's averages, an upper bound. Neighbours are counted within 1.32 times the cation's usual distance to its three nearest anions, and their means are over the cations. The mean bond length averages each kind of bond's median. The formation energy is from the elements' crystals and molecules, whose runs had their own cutoff and k-meshes, with no correction. The electrons' responses are plain r²SCAN's. The spectrum is of independent electrons on a finer mesh, with the empty bands raised by HSE06's shift. Tauc's line is fitted where α is 30,000 to 200,000 per cm, and no gap is given where it ends well below the cells' lowest transitions. The index is at 633 nm, from ε∞ in a finite field, with that spectrum's dispersion.", "check_against_measurements": {"summary": "Against measurements on dense films and bulk glasses of oxides and oxynitrides, this method's mean error, and its root-mean-square error in a change, were: density 1% low and 5% (45 cases); Young's modulus 18% low and 21% (29 cases); index 1% high and 3% (34 cases); dielectric constant κ 3% low and 37% (76 cases); Tauc gap 13% low and 23% (31 cases, and 1 with no value). Over amorphous materials of all sorts, they were 1% high and 2% for 50 bond lengths, and 1% high and 13% for 53 coordination numbers. No formation energy or thermal conductivity was compared.", "properties": {"density": {"bar": "met", "least_change_taken_as_resolved": "12%"}, "Young's modulus": {"bar": "missed, with an error in a change of 21% (23% among films), against a bar of 11% and 64% for predicting no change", "least_change_taken_as_resolved": "26%"}, "refractive index": {"bar": "missed, with an error in a change of 4.1% among films, against a bar of 3.5% and 19% for predicting no change", "least_change_taken_as_resolved": "7%"}, "dielectric constant κ": {"bar": "missed, with an error in a change of 37% (45% among films), against a bar of 15% and 90% for predicting no change", "least_change_taken_as_resolved": "57%"}, "Tauc gap": {"bar": "missed, with an error in a change of 23%, against a bar of 9% and 39% for predicting no change", "least_change_taken_as_resolved": "26%"}, "mean bond length": {"bar": "missed, with an error in a change of 2.7% among films, against a bar of 2% and 22% for predicting no change", "least_change_taken_as_resolved": "4%"}, "mean coordination number": {"bar": "missed, with an error in a change of 13% (15% among films), against a bar of 10% and 69% for predicting no change", "least_change_taken_as_resolved": "17%"}}}, "known_limit": "In the comparison with measurements, five of nine films with much La or Zr had a calculated κ of 1.6 to 1.8 times the measured one, though two of LaLuO₃ had a third too little. So a rise in κ that comes from adding either may not be real.", "atoms_in_the_cell": {"Hf": 17, "N": 4, "O": 62, "Zr": 17}, "density_g_per_cm3": 7.582, "youngs_modulus_gpa": 135.821, "mean_coordination": 6.441, "mean_bond_length_angstrom": 2.13, "formation_energy_ev_per_atom": -3.539, "bulk_modulus_gpa": 105.863, "shear_modulus_gpa": 52.8, "failures": [], "structure_from_the_learned_potential": {"cubic_cell_side_angstrom": 10.756, "positions_angstrom": {"Hf": [[9.012, 5.624, 5.315], [1.235, 0.07, 3.172], [1.456, 0.407, 6.36], [9.048, 10.546, 5.984], [2.565, 8.512, 1.177], [10.372, 2.579, 4.86], [6.487, 9.028, 10.705], [6.16, 2.176, 1.684], [10.151, 9.108, 0.713], [1.134, 1.006, 10.077], [5.017, 9.948, 2.546], [9.63, 8.326, 8.108], [6.194, 3.498, 9.49], [4.679, 6.45, 8.836], [2.99, 5.266, 4.577], [4.209, 1.668, 5.008], [1.334, 3.907, 2.056]], "N": [[1.218, 9.783, 10.684], [0.004, 0.358, 4.87], [8.472, 1.624, 4.868], [2.316, 4.98, 0.55]], "O": [[9.53, 3.887, 6.382], [6.28, 5.229, 8.163], [4.907, 5.058, 10.408], [4.793, 2.625, 0.333], [2.799, 5.222, 8.728], [8.305, 9.789, 7.797], [8.508, 9.928, 10.561], [6.301, 7.397, 9.649], [5.635, 2.753, 5.746], [9.757, 4.225, 3.869], [7.346, 4.497, 5.365], [0.766, 2.432, 6.581], [8.176, 3.696, 8.524], [7.742, 4.892, 0.115], [0.732, 7.316, 0.763], [5.074, 0.073, 6.162], [10.382, 4.98, 9.176], [8.116, 9.763, 4.361], [1.526, 2.907, 8.91], [7.222, 2.118, 10.616], [1.833, 2.306, 0.719], [7.37, 7.023, 5.298], [3.324, 4.058, 2.773], [0.775, 10.707, 8.223], [3.701, 7.104, 1.993], [2.884, 3.261, 5.111], [6.532, 1.851, 8.094], [2.269, 9.228, 6.664], [6.263, 4.151, 2.177], [0.904, 7.639, 8.27], [1.466, 5.357, 6.211], [9.311, 7.484, 9.946], [2.896, 7.375, 5.105], [8.219, 2.422, 2.254], [10.237, 0.125, 1.908], [5.375, 8.895, 4.209], [0.99, 8.753, 2.695], [4.939, 1.244, 3.126], [3.14, 1.512, 6.91], [3.011, 7.587, 9.914], [0.851, 2.226, 3.205], [6.188, 10.61, 9.509], [6.434, 8.286, 1.879], [4.249, 9.404, 8.125], [2.679, 0.209, 4.68], [5.106, 7.341, 6.957], [10.343, 4.956, 1.449], [1.408, 5.594, 3.304], [9.013, 1.424, 7.406], [3.061, 0.555, 9.41], [4.587, 9.381, 0.603], [4.032, 5.04, 6.475], [6.841, 0.133, 1.955], [4.92, 5.736, 4.018], [10.432, 7.006, 4.729], [9.17, 8.312, 2.261], [10.366, 8.971, 6.348], [8.448, 6.147, 3.156], [3.008, 10.189, 2.299], [4.347, 3.032, 8.544], [9.018, 6.612, 7.326], [9.979, 1.703, 9.789]], "Zr": [[7.476, 8.009, 3.536], [4.271, 8.893, 5.997], [5.81, 5.685, 5.817], [10.235, 3.113, 8.25], [8.585, 0.557, 2.995], [2.664, 3.64, 7.156], [8.405, 4.426, 2.041], [10.623, 6.768, 2.684], [4.738, 0.69, 8.181], [2.348, 9.297, 8.839], [8.327, 5.736, 9.197], [7.532, 2.739, 6.407], [3.12, 3.466, 10.227], [1.251, 6.066, 9.913], [1.168, 7.39, 6.106], [8.069, 0.787, 9.248], [4.471, 5.32, 1.764]]}}, "structure_relaxed_by_dft": {"cubic_cell_side_angstrom": 10.725, "positions_angstrom": {"Hf": [[9.01, 5.616, 5.329], [1.244, 0.094, 3.142], [1.434, 0.395, 6.334], [8.981, 10.524, 5.968], [2.573, 8.465, 1.192], [10.336, 2.577, 4.841], [6.46, 8.967, 10.641], [6.163, 2.166, 1.698], [10.122, 9.045, 0.702], [1.104, 0.979, 10.096], [5.028, 9.904, 2.514], [9.624, 8.332, 8.1], [6.167, 3.491, 9.464], [4.624, 6.392, 8.749], [2.967, 5.281, 4.574], [4.211, 1.694, 5.006], [1.315, 3.909, 2.071]], "N": [[1.232, 9.707, 10.648], [10.701, 0.365, 4.811], [8.41, 1.609, 4.845], [2.329, 4.961, 0.565]], "O": [[9.473, 3.858, 6.367], [6.265, 5.17, 8.104], [4.891, 5.044, 10.335], [4.774, 2.661, 0.385], [2.751, 5.164, 8.717], [8.255, 9.748, 7.759], [8.481, 9.867, 10.499], [6.291, 7.337, 9.57], [5.548, 2.944, 5.777], [9.802, 4.252, 3.853], [7.383, 4.436, 5.188], [0.755, 2.419, 6.553], [8.153, 3.684, 8.518], [7.726, 4.893, 0.121], [0.733, 7.284, 0.785], [5.088, 0.127, 6.134], [10.346, 4.963, 9.137], [8.079, 9.728, 4.351], [1.5, 2.855, 8.903], [7.197, 2.116, 10.596], [1.82, 2.285, 0.751], [7.336, 6.944, 5.307], [3.292, 4.053, 2.804], [0.777, 10.667, 8.223], [3.721, 7.07, 2.018], [2.867, 3.273, 5.12], [6.511, 1.849, 8.059], [2.296, 9.228, 6.642], [6.254, 4.146, 2.176], [0.919, 7.615, 8.247], [1.405, 5.366, 6.167], [9.319, 7.462, 9.926], [2.892, 7.378, 5.092], [8.215, 2.403, 2.271], [10.25, 0.153, 1.826], [5.39, 8.87, 4.19], [0.976, 8.742, 2.684], [4.963, 1.232, 3.145], [3.122, 1.494, 6.897], [3.024, 7.529, 9.862], [0.852, 2.23, 3.202], [6.152, 10.585, 9.507], [6.418, 8.261, 1.854], [4.275, 9.369, 8.098], [2.661, 0.292, 4.656], [5.113, 7.29, 6.9], [10.321, 4.943, 1.428], [1.407, 5.62, 3.291], [8.983, 1.415, 7.383], [3.046, 0.555, 9.409], [4.554, 9.324, 0.579], [3.966, 5.09, 6.518], [6.84, 0.122, 1.913], [4.906, 5.694, 4.028], [10.37, 7.038, 4.724], [9.122, 8.353, 2.281], [10.382, 9.02, 6.354], [8.441, 6.151, 3.133], [3.023, 10.133, 2.32], [4.327, 3.004, 8.532], [9.032, 6.615, 7.299], [9.93, 1.681, 9.769]], "Zr": [[7.421, 7.968, 3.558], [4.299, 8.854, 5.978], [5.801, 5.532, 5.799], [10.196, 3.093, 8.238], [8.592, 0.515, 2.953], [2.643, 3.613, 7.149], [8.384, 4.418, 2.049], [10.579, 6.762, 2.694], [4.72, 0.691, 8.171], [2.369, 9.272, 8.822], [8.273, 5.734, 9.164], [7.507, 2.747, 6.364], [3.096, 3.427, 10.205], [1.224, 6.043, 9.894], [1.157, 7.402, 6.089], [8.034, 0.781, 9.221], [4.448, 5.273, 1.735]]}}, "run_times": ["melt and quench on the learned potential PET-MAD-S 1.6 (with VASP's single points, to correct its pressure), 6 runs (98 to 103 atoms): 6,238 to 14,722 s each on 4 vCPUs (AMD EPYC).", "r²SCAN+rVV10 relaxation in VASP, 6 runs (98 to 103 atoms): 304 to 861 s each on 16 vCPUs (AMD EPYC, Intel Xeon).", "r²SCAN response to a field in VASP, 4 runs (98 to 103 atoms): 1,084 to 2,545 s each on 16 vCPUs (AMD EPYC, Intel Xeon).", "r²SCAN+rVV10 force constants in VASP, 4 runs (98 to 103 atoms): 503 to 766 s each on 16 vCPUs (AMD EPYC, Intel Xeon).", "r²SCAN+rVV10 elastic constants in VASP, 5 runs (98 to 103 atoms): 775 to 1,563 s each on 16 vCPUs (AMD EPYC).", "HSE06 levels in VASP, 4 runs (98 to 103 atoms): 174 to 415 s each on 16 vCPUs (AMD EPYC, Intel Xeon).", "r²SCAN optical spectrum in VASP, 4 runs (98 to 103 atoms): 712 to 1,142 s each on 16 vCPUs (AMD EPYC).", "r²SCAN+rVV10 elastic constants in VASP, with no result: 1,278 s on 16 vCPUs (AMD EPYC)."]}